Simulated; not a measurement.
{"formula": "Ti3Co2In", "space_group": "P4/mmm", "property": "orbital make-up of the electronic states", "method": {"name": "r²SCAN, with Löwdin's projections of the states", "program": "our DFT code", "known_error": "In our tests on 61 crystals, our DFT code and VASP agreed within 0.05 eV on a centre and 1 point on a share nine times in ten, but another choice of orbitals often changes a share by 10 to 60% of itself, and typically moves a centre by 0.1 eV, or by 0.3 for an early metal's d and 0.7 for a metal's p."}, "notes": ["Our DFT code projects the states on free atoms' orbitals, made orthogonal by Löwdin's method, and our own script averages over energy, so counts and shares are approximate.", "A shell's centre is the mean energy of the middle 80% of its filled states, over all its element's atoms, and its marks are the means around their 10% and 90% points. Its count includes its share of the bonds, so a formally empty shell has one too.", "Energies are from the Fermi level, and states are counted down to −12 eV, or −17 for Ti 3d, In 5s and In 5p. A shell may have gaps between its marks, so its centre is a mean and needn't be a level. Weight in a distant band can pull a mark far out, and the centre too.", "Densities of states are of both spins, and are converged to about 5%, except beside narrow peaks and in dips. Those at the Fermi level are averaged over about 0.1 eV, so beside a steep edge they take in its tail.", "The rest of the states lies in shells that aren't named, such as most elements' outer s, or in no orbital, as between the atoms. Most metals' empty p shells aren't projected on, so their neighbours' counts and shares take in part of that weight.", "These states are calculated without spin–orbit coupling, which would split In 5p.", "The remaining notes are on the crystal's structure and ground state.", "r²SCAN puts the magnetic metals Cr, Fe and Co too low in energy beside many of their compounds, so one that has been made can seem unstable, most of all where that element is among its competing phases.", "r²SCAN can give a metal moments that are too large, or that the real one lacks, and can choose the wrong order."], "caution": "The crystal's structure or ground state is in some doubt; see the notes after the results.", "structure": {"cell": {"a": 2.941, "c": 10.574}, "sites": [["Ti", "1a", 0, 0, 0], ["Ti", "2g", 0, 0, 0.2884], ["Co", "2h", 0.5, 0.5, 0.1393], ["In", "1d", 0.5, 0.5, 0.5]], "relaxed_in": "r²SCAN", "starting_structure": "a guess, made by putting other elements into a known structure and scaling its cell"}, "values": {"filled_shells": {"Ti 3d": {"electrons_per_atom": 2.9, "centre_eV": -1.87, "lower_mark_eV": -4.0, "upper_mark_eV": -0.3}, "Co 3d": {"electrons_per_atom": 7.8, "centre_eV": -2.47, "lower_mark_eV": -3.8, "upper_mark_eV": -1.2}, "In 5s": {"electrons_per_atom": 1.1, "centre_eV": -6.2, "lower_mark_eV": -9.1, "upper_mark_eV": -2.6}, "In 5p": {"electrons_per_atom": 2.5, "centre_eV": -3.09, "lower_mark_eV": -7.2, "upper_mark_eV": -0.7}}, "states_at_the_fermi_level_per_eV_per_atom": 0.51, "mean_states_per_eV_per_atom_in_ranges_from_the_fermi_level": {"−1.5 to 0 eV": 0.82, "−0.3 to 0 eV": 0.79, "0 to 0.3 eV": 0.49, "0 to 1.5 eV": 1.08}, "shares_at_the_fermi_level_percent": {"Ti 3d": 70, "Co 3d": 15, "In 5p": 6, "the rest": 9}, "states_at_the_fermi_level_per_eV_per_atom_of_its_element": {"Ti 3d": 0.71, "Co 3d": 0.23, "In 5s": 0.015, "In 5p": 0.17}}, "ground_state": {"method": "r²SCAN", "program": "our DFT code", "energy_above_hull_meV_per_atom": 42, "magnetic_order": "antiferromagnetic", "kind_of_order_is_decided_in_this_method": false}, "notes_on_the_results": {"notes": ["Within 1.5 eV of the Fermi level the density of states, per eV and atom and averaged over about 0.1 eV, is highest (2.07) at +1.30 eV. Within 1.5 eV of the Fermi level it is lowest (0.45) at +0.10 eV.", "The remaining notes are on the crystal's structure and ground state.", "The magnetic order is undecided, since the lowest states are too close to rank with confidence."]}, "run_times": {"this_property": ["Our DFT code, r²SCAN single point with density of states (12 atoms, 432 k-points, 1,936-point k-mesh for the density of states, spin-polarised): 41 s on 16 vCPUs (AMD EPYC)."]}}